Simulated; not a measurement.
{"formula": "BaHfSb2", "space_group": "R-3m", "property": "band gap", "method": {"name": "HSE06, without phonons or spin–orbit coupling, but for the values that name the coupling", "program": "dft", "known_error": "In our tests HSE06 closed several narrow gaps, of up to 0.3 eV, and an optical one of 0.75 eV. A zero can also be false where the real crystal has a lower symmetry."}, "values": {"band_gap_eV": 0.0, "band_gap_with_spin_orbit_eV": 0.0}, "structure": {"cell": {"a": 4.338, "c": 23.423}, "sites": [["Ba", "3a", 0, 0, 0], ["Hf", "3b", 0, 0, 0.5], ["Sb", "6c", 0, 0, 0.2333]], "relaxed_in": "r²SCAN+rVV10", "starting_structure": "a calculated one from the Alexandria database"}, "ground_state": {"method": "r²SCAN+rVV10", "program": "dft", "energy_above_hull_meV_per_atom": 8, "band_gap_eV": 0.0, "band_gap_with_spin_orbit_eV": 0.0, "magnetic_order": "none"}, "notes_on_the_results": {"notes": ["When HSE06 is made self-consistent with spin–orbit coupling, there is still no gap."]}, "run_times": {"this_property": ["HSE06 single point (4 atoms, 108 k-points): 11 s on 16 vCPUs (AMD EPYC).", "r²SCAN+SOC single point with band energies (4 atoms, 256 k-points, with a search for the band edges over many further k-points): 7 s on 16 vCPUs (AMD EPYC).", "HSE06+SOC single point with band energies (4 atoms, 108 k-points, bands at 1 k-point): 69 s on 16 vCPUs (AMD EPYC).", "r²SCAN single point, 2 runs (4 atoms): 5 s (81 k-points) and 21 s (2,025 k-points) on 4 vCPUs (AMD EPYC).", "r²SCAN single point with band energies (4 atoms, 392 k-points, bands at 180 k-points): 19 s on 4 vCPUs (AMD EPYC).", "Together these used 26 vCPU-minutes."]}}